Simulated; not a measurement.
{"formula": "KCdPuCl6", "space_group": "P-31c", "property": "relaxed structure and formation energy", "method": {"name": "r²SCAN+U (U = 1 eV on Pu)", "program": "dft", "known_error": "On 18 oxides and halides of Np and Pu in our tests, each left out of the fit of its elements' energies, it missed measured formation enthalpies by 0.04 eV per atom on average, but, partly against estimated enthalpies, it put some halides 0.05 to 0.27 too low."}, "notes": ["A learned potential took the relaxation's first steps, and DFT finished it. No distortion of lower symmetry was looked for, except any that an order of spins or orbitals brings, so the crystal may be unstable against one.", "The values with spin–orbit coupling rest on a further run, with no atom moved and the spins started along c. All the others leave it out.", "The hull is built from a list of measured and predicted phases of these elements, in the same method. Most of those were relaxed by a learned potential and then loosely by DFT, which in a few left the potential's cell as it was.", "The energies of the metals with a U, and of O₂, F₂ and Cl₂, each have a shift that is fitted to measured formation enthalpies.", "The density takes Pu's mass number as 244.", "The formation energy is relative to bcc K, hcp Cd, Pu's fitted energy and Cl₂'s fitted energy.", "Our list of phases has no other structure of this formula, so none was compared.", "The moments on plutonium are the spins alone, without the orbital moment, which opposes the spin and is usually as large or larger. The real moments on plutonium, and their order, may be quite different, or they may vanish. With five 5f electrons plutonium's real moment is about 1 μB at most, and with six it is zero, so a larger spin here doesn't mean a larger real moment.", "Plutonium has no stable isotope, so this crystal is radioactive.", "The formation energy isn't corrected for spin–orbit coupling.", "In our tests on NpO₂ and PuO₂, the gap in r²SCAN+U was 0.9 to 1.4 eV too narrow (against the measured gaps in McCleskey et al., J. Appl. Phys. 113, 013515, 2013).", "With spin–orbit coupling a gap in r²SCAN+U is usually too narrow, so it needn't be nearer the real one than the gap without.", "r²SCAN+U can choose the wrong magnetic order, or give one to a crystal that really has none."], "caution": "Some of these results are doubtful; see the notes after them.", "structure": {"cell": {"a": 7.001, "c": 13.431}, "sites": [["K", "2b", 0, 0, 0], ["Cd", "2c", "1/3", "2/3", 0.25], ["Pu", "2d", "2/3", "1/3", 0.25], ["Cl", "12i", 0.0106, 0.3704, 0.1376]], "relaxed_in": "r²SCAN+U (U = 1 eV on Pu)", "before_relaxation": {"source": "a calculated one from the Alexandria database", "space_group": "P-31c", "cell": {"a": 7.074, "c": 13.606}, "sites": [["K", "2b", 0, 0, 0], ["Cd", "2c", "1/3", "2/3", 0.25], ["Pu", "2d", "2/3", "1/3", 0.25], ["Cl", "12i", 0.0066, 0.3704, 0.1394]]}}, "values": {"formation_energy_eV_per_atom": -2.041, "energy_above_hull_meV_per_atom": 28, "band_gap_eV": 2.03, "gap_is_direct": true, "least_direct_gap_eV": 2.03, "density_g_per_cm3": 3.54, "volume_Å3_per_atom": 31.67, "magnetic_order": "ferromagnetic", "kind_of_order_is_decided_in_this_method": false, "net_moment_μB_per_formula_unit": 5.0, "band_gap_with_spin_orbit_eV": 1.89, "dimensions_of_bonding": 3, "is_polar": false, "nearest_neighbours_Å": {"Cd–Cl": 2.65, "Pu–Cl": 2.74, "K–Cl": 3.15}, "neighbours": {"K": "6 Cl at 3.15 Å [KCl₆ octahedron]", "Cd": "6 Cl at 2.65 Å [CdCl₆ octahedron, angles 85 to 94°]", "Pu": "6 Cl at 2.74 Å [PuCl₆ octahedron, angles 81 to 95°]", "Cl": "1 Cd at 2.65 Å, 1 Pu at 2.74 Å and 1 K at 3.15 Å"}, "lowest_mixture_of_other_formulas": [{"formula": "K2PuCl5", "space_group": "Pnma", "share_of_atoms": 0.444, "formation_energy_eV_per_atom": -2.403, "structure_is_from": "the Materials Project"}, {"formula": "CdCl2", "space_group": "R-3m", "share_of_atoms": 0.333, "formation_energy_eV_per_atom": -1.362, "structure_is_from": "the Materials Project"}, {"formula": "PuCl3", "space_group": "P6_3/m", "share_of_atoms": 0.222, "formation_energy_eV_per_atom": -2.461, "structure_is_from": "the Materials Project"}], "energy_above_that_mixture_meV_per_atom": 28}, "notes_on_the_results": {"notes": ["The lowest orders that were compared lie within 1 meV per magnetic atom of each other, so in this method the crystal would order only below about 10 K, if at all, unless other pairs of spins couple more strongly.", "Through its 6 Cl, Cd shares edges with 3 Pu. Through its 6 Cl, Pu shares edges with 3 Cd. That count leaves out K.", "The magnetic order is undecided, since the lowest states are too close to rank with confidence.", "An order of the f orbitals strains the crystal by up to 0.3% and shifts atoms by up to 0.02 Å, which is averaged out in the structure that is given.", "Occupations of the f shells' natural orbitals, out of 1 for each spin, with U = 1 eV on Pu: Pu, majority 1.00, 0.99 × 4, 0.07, 0.06 and minority 0.04 × 2, 0.03, 0.01 × 3, 0.00. These 5f orbitals are found without spin–orbit coupling, which would mix them, so the real states are combinations of them.", "The electrons with a U may settle in several states, and this is the lowest that a search found in this cell. The orbitals with a U have less symmetry than the starting structure, and the atoms were free to follow.", "The band gap is direct, at M. Both edges of the gap belong to the majority spin. The valence bands are as high at L, to within 0.01 eV."]}, "run_times": {"relaxation_and_ground_state": ["The learned potential PET-OMat, first guess at the structure, which DFT may not use (18 atoms): 10 s on 4 vCPUs (AMD EPYC).", "r²SCAN+U single point, 12 runs (18 atoms, spin-polarised): from 64 s (8 k-points, light settings) to 11 min (32 k-points) on 4 vCPUs (Intel Xeon), summing to 42 min.", "r²SCAN+U single point, 9 runs (spin-polarised): from 25 s (36 atoms, 8 k-points, light settings) to 4.6 min (18 atoms, 32 k-points) on 16 vCPUs, summing to 14 min.", "r²SCAN+U search for the lowest filling of the orbitals, 3 runs (18 atoms, spin-polarised, light settings): from 71 s (9 k-points) to 13 min (2×2×2 k-mesh) on 4 vCPUs (Intel Xeon), summing to 25 min.", "r²SCAN+U single point, with its SCF unconverged (18 atoms, 32 k-points, spin-polarised): 11 min on 4 vCPUs (Intel Xeon).", "r²SCAN+U relaxation, 5 runs (18 atoms, spin-polarised): from 1.9 min (16 k-points, 5 steps) to 12 min (16 k-points, 9 steps) on 16 vCPUs, summing to 28 min.", "r²SCAN+U single point with band energies, 3 runs (18 atoms, spin-polarised): from 42 s (12 k-points, bands at 13 k-points) to 2.7 min (75 k-points, bands at 36 k-points) on 16 vCPUs (Intel Xeon), summing to 4.7 min.", "r²SCAN+U+SOC single point with band energies, 2 runs (18 atoms, 12 k-points): 5.9 min (bands at 13 k-points) and 17 min (with a search for the band edges over many further k-points) on 16 vCPUs (Intel Xeon).", "Together these used 24 vCPU-hours."]}}